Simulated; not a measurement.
{"formula": "SrAg2SiF8", "space_group": "P2/m", "property": "Bader charges", "method": {"name": "r²SCAN, with Bader's analysis of the density", "program": "our DFT code", "known_error": "In our tests on over 100 crystals, our DFT code's and VASP's mean charges of an element differed by 0.01 e in the median, and by about 0.3 e at most, in perchlorates, where our DFT code's match a calculation with all the electrons."}, "notes": ["Sites are numbered by element in the order of the structure's list, and are given only where an element's atoms differ by 0.05 e or more.", "A Bader charge is not an oxidation state: in a salt it's usually smaller, and in an alloy it also counts how the atoms share the space.", "Our own script averages the atoms' charges, and gives any maximum of the density on a bond between two like atoms of a non-metal or metalloid to those atoms.", "The remaining notes are on the crystal's structure and ground state.", "r²SCAN puts Cu's and Ag's filled d levels too high, so such a compound's gap is typically 1 to 2 eV too narrow, and can close."], "values": {"mean_charges_e": {"Ag": 0.8, "Sr": 1.75, "Si": 3.41, "F": -0.84}, "charges_of_unlike_sites_e": {"F1": -0.8, "F2": -0.85, "F3": -0.86}, "mean_basin_volumes_Å3": {"Ag": 20.8, "Sr": 17.5, "Si": 2.3, "F": 13.4}}, "structure": {"cell": {"a": 4.364, "b": 7.034, "c": 5.58, "beta": 95.2}, "sites": [["Ag", "2i", 0, 0.2665, 0], ["Sr", "1g", 0.5, 0, 0.5], ["Si", "1h", 0.5, 0.5, 0.5], ["F", "2m", 0.0046, 0, 0.2576], ["F", "2n", 0.1741, 0.5, 0.3167], ["F", "4o", 0.3669, 0.3245, 0.6744]], "relaxed_in": "r²SCAN", "starting_structure": "a calculated one from the Alexandria database"}, "ground_state": {"method": "r²SCAN", "program": "our DFT code", "energy_above_hull_meV_per_atom": 80, "magnetic_order": "none"}, "run_times": {"this_property": ["Our DFT code, r²SCAN single point with Bader charges (12 atoms, 216 k-points): 24 s on 4 vCPUs (AMD EPYC)."]}}